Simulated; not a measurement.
{"material": "amorphous SiO₂/largely crystalline HfO₂ with an oxide layer of 75% Ta and 25% Al", "family": "dipole layers between amorphous silica and largely crystalline hafnia", "design": {"dopant": "Al", "codopant": "Ta", "share": 75}, "added_cations_1e14_per_cm2": {"Al": 1.81, "Ta": 5.44}, "method": "Learned potentials made this structure. NEP89 quenched the two films, and PET-MAD relaxed them, and then, with every mass set to 25 u, melted the middle of the stack at 5000 K, held it at 3200 K for 4.5 ps, cooled it to 1400 K in 9 ps and then to 100 K, and relaxed it. r²SCAN at 500 eV (PAW, Γ point, dipole correction) then relaxed it for up to 12 steps, towards 0.12 eV/Å. Atoms tagged 0 stayed where the potentials put them, and those tagged 2 moved as one body. The undoped stacks' and crystalline oxides' values were calculated beforehand in the DFT code, with the same PAW files. A threshold shift is the vacuum step of a blank, which is the same stack with a layer of HfO₂, less this stack's.", "check_against_measurements": "This method missed its check: for six elements, differences between mean shifts were 0.32 V off, where 0.25 was allowed and predicting no change gives 0.44. That supports a large change's direction, and not its size. The other quantities are unchecked. Measured with Al alone, in other stacks: +40 mV for each 10¹⁴/cm² (Suarez-Segovia et al., IEEE Electron Device Letters), and +0.12 V for 0.56 nm of its oxide (Zheng et al., IEEE Transactions on Electron Devices, 2022).", "limits": "There is no silicon channel, gate metal or fixed charge, and the layer was put at the interface by hand. The potentials have no explicit long-range electrostatics. PET-MAD's energies favour large dipoles more than r²SCAN's do, so it probably exaggerates differences between layers. The slab's free faces can set its gap. The melt's height is fixed by an assumed volume for each oxide, which the added thickness mostly repeats.", "note": "This is one small glass. Its step scatters from glass to glass by 0.6 to 1.2 V, depending on the layer, so only the mean of many is a prediction. A state's shares are as the DFT code divides it among the atoms, and another division would give other shares.", "zero_of_the_shifts": "The blank only adds HfO₂ to HfO₂, which should shift nothing, yet its vacuum step lies 0.26 ± 0.05 V from that of the stack with no layer, for an unknown cause. So the zero of these shifts is unsure by about that much, and those from the blank were mostly more negative than the measured ones.", "threshold_shift_of_all_cells_V": {"mean": 0.017, "standard_error": 0.079, "cells": 126, "mean_from_the_stack_with_no_layer": 0.278}, "r2SCAN": {"vacuum_step_hafnia_less_silica_eV": -1.535, "slab_gap_eV": 3.581, "highest_filled_state_shares": {"Si": 0.0, "O": 0.94, "Hf": 0.04, "Al": 0.0, "Ta": 0.01}, "lowest_empty_state_shares": {"Si": 0.01, "O": 0.36, "Hf": 0.03, "Al": 0.01, "Ta": 0.6}, "threshold_shift_V": -0.44, "largest_force_left_eV_per_angstrom": 0.053, "dopants": {"Al": {"effective_coordination_number": 4.27, "oxygen_bond_angstrom": 1.8, "share_of_its_oxygens_on_Si": 0.22, "share_of_its_oxygens_on_Hf": 0.44}, "Ta": {"effective_coordination_number": 5.07, "oxygen_bond_angstrom": 1.949, "share_of_its_oxygens_on_Si": 0.31, "share_of_its_oxygens_on_Hf": 0.62}}, "Si_O_Si_bridges": 40, "oxygens_on_one_Si": 17, "O_O_bonds": 0}, "structure_from_the_learned_potentials": {"cell_angstrom": [10.5, 10.5, 30.0], "elements": "Si Si O O O Si O Si Si O O Si O O Si O O O O O O Si O O Si Si Si Si O O O Si O O O O Si O Si O O O O O Si O O O Si O O Si O Si O O Si O O O Si O Si O O O O O Si O Si O O O O Hf O Hf O Hf O O Hf O Hf Hf O O Hf O O O Hf O Hf O Hf O O O Hf O Hf O Hf Hf O Hf O O O O O O O O O O O O Hf O O O O Hf Hf O O Hf O O O Hf Hf Hf O Hf O O Hf O O O Al O O Ta O Ta O O O O O O O O O Ta O O Ta Al O O O Ta Ta O", "tags": "01101100010001111011011010111101100111011111110010010011101000001100010021211111222212222112121221111122111221211121212122121212122221222111221111111111111111111111111111", "positions_angstrom": [[5.265, 9.789, 6.491], [7.587, 5.749, 9.585], [8.81, 6.813, 14.283], [4.364, 3.748, 6.896], [8.66, 5.18, 10.688], [1.208, 3.132, 19.668], [2.082, 4.79, 7.547], [4.171, 7.804, 8.505], [0.012, 1.104, 7.218], [2.806, 9.457, 12.151], [4.382, 6.175, 8.224], [0.307, 8.926, 6.227], [2.952, 1.602, 7.701], [10.324, 2.11, 19.609], [9.028, 9.209, 11.434], [8.745, 0.336, 11.498], [0.891, 6.761, 13.791], [5.263, 8.869, 7.869], [10.364, 3.255, 11.674], [4.066, 8.769, 16.045], [6.665, 4.502, 9.017], [3.679, 8.259, 11.53], [1.794, 2.929, 9.45], [0.81, 10.486, 6.33], [0.523, 2.234, 12.789], [8.231, 9.89, 6.464], [1.708, 6.124, 12.515], [6.496, 7.48, 11.918], [1.759, 2.828, 13.686], [3.674, 1.397, 12.453], [0.596, 0.721, 8.716], [1.058, 8.567, 17.892], [10.125, 1.555, 13.98], [3.448, 6.298, 5.855], [4.139, 8.991, 5.565], [7.707, 8.523, 12.083], [2.595, 0.445, 11.66], [7.586, 2.4, 10.364], [2.056, 1.378, 9.034], [2.843, 6.95, 11.785], [9.262, 8.485, 10.001], [9.8, 0.81, 16.576], [6.608, 6.735, 10.464], [0.992, 9.041, 16.35], [10.173, 4.574, 10.681], [6.273, 1.088, 12.196], [1.498, 8.148, 5.436], [10.365, 4.466, 9.023], [7.78, 1.608, 11.791], [6.758, 9.815, 5.805], [2.825, 8.132, 7.646], [6.239, 3.177, 9.877], [8.307, 6.558, 8.316], [2.994, 7.885, 6.038], [3.886, 8.307, 9.958], [2.918, 0.543, 10.09], [5.138, 2.217, 12.41], [8.932, 0.849, 6.855], [2.531, 5.029, 13.346], [9.318, 9.075, 5.537], [3.603, 5.219, 7.116], [0.397, 2.699, 7.108], [4.455, 2.186, 7.503], [5.073, 0.924, 6.666], [5.322, 3.344, 11.256], [0.702, 5.64, 11.332], [5.297, 2.321, 8.902], [10.45, 8.149, 7.645], [1.056, 3.74, 8.216], [5.155, 8.355, 12.108], [9.045, 8.014, 8.474], [8.076, 9.159, 7.896], [2.072, 5.642, 24.505], [2.328, 6.811, 20.472], [9.068, 5.642, 24.501], [6.994, 6.192, 20.633], [4.138, 1.11, 16.217], [3.884, 5.224, 20.327], [5.05, 6.973, 20.693], [7.267, 10.179, 19.631], [9.061, 2.832, 24.561], [2.067, 0.391, 24.511], [0.319, 1.683, 24.139], [0.323, 0.43, 22.555], [7.848, 10.289, 16.275], [9.074, 9.521, 23.041], [9.073, 0.393, 24.512], [0.318, 3.156, 22.752], [3.82, 6.932, 24.137], [4.235, 2.778, 19.64], [5.307, 9.978, 20.654], [5.57, 8.082, 24.564], [0.436, 5.974, 20.375], [5.565, 0.391, 24.497], [8.614, 7.446, 18.436], [7.328, 0.424, 22.555], [2.071, 4.269, 23.034], [9.126, 6.786, 20.378], [4.104, 5.812, 18.473], [6.337, 0.02, 17.592], [1.588, 4.768, 15.033], [5.257, 3.469, 17.291], [9.065, 4.267, 23.035], [7.306, 5.678, 22.555], [8.655, 3.296, 19.262], [3.781, 1.023, 20.537], [7.154, 8.039, 19.688], [5.563, 4.272, 23.038], [2.072, 2.834, 24.562], [6.947, 8.747, 15.277], [2.07, 8.084, 24.563], [2.359, 9.762, 20.85], [7.596, 1.65, 19.559], [8.542, 9.38, 17.999], [7.324, 8.402, 22.752], [8.902, 4.285, 20.988], [5.565, 5.64, 24.516], [9.057, 9.955, 20.788], [3.808, 0.422, 22.55], [5.469, 6.246, 16.075], [5.571, 9.513, 23.034], [5.562, 2.832, 24.562], [8.316, 3.443, 17.167], [3.821, 8.398, 22.744], [1.961, 4.274, 20.778], [3.815, 1.682, 24.131], [6.771, 4.726, 17.043], [3.817, 3.146, 22.736], [5.671, 4.559, 20.963], [7.319, 6.931, 24.139], [0.323, 8.402, 22.742], [0.324, 5.679, 22.55], [7.312, 3.152, 22.742], [0.373, 0.289, 20.4], [0.323, 6.936, 24.133], [2.072, 9.52, 23.036], [3.824, 5.675, 22.553], [3.742, 8.316, 19.981], [9.497, 9.362, 14.741], [2.118, 0.445, 14.653], [7.316, 1.685, 24.133], [9.075, 8.082, 24.564], [7.892, 6.565, 16.792], [7.431, 5.191, 18.932], [10.034, 7.896, 13.778], [4.936, 2.725, 13.932], [8.102, 2.713, 12.973], [3.294, 1.94, 14.641], [10.192, 4.056, 15.032], [0.323, 0.045, 15.311], [3.76, 0.53, 18.539], [2.853, 3.283, 15.915], [2.553, 8.108, 18.231], [7.591, 1.531, 15.359], [6.4, 6.503, 13.2], [1.91, 1.8, 20.569], [1.128, 1.019, 11.9], [7.317, 4.553, 15.032], [2.462, 6.169, 16.171], [3.798, 2.435, 17.744], [4.87, 8.457, 18.327], [0.678, 9.86, 18.754], [8.51, 3.098, 14.856], [4.653, 9.964, 17.26], [0.156, 7.281, 18.38], [0.187, 4.428, 19.121], [10.286, 8.776, 12.314], [3.928, 7.111, 16.928], [7.101, 6.93, 14.935], [2.06, 3.004, 18.27]]}, "structure_after_r2SCAN": {"cell_angstrom": [10.5, 10.5, 30.0], "elements": "Si Si O O O Si O Si Si O O Si O O Si O O O O O O Si O O Si Si Si Si O O O Si O O O O Si O Si O O O O O Si O O O Si O O Si O Si O O Si O O O Si O Si O O O O O Si O Si O O O O Hf O Hf O Hf O O Hf O Hf Hf O O Hf O O O Hf O Hf O Hf O O O Hf O Hf O Hf Hf O Hf O O O O O O O O O O O O Hf O O O O Hf Hf O O Hf O O O Hf Hf Hf O Hf O O Hf O O O Al O O Ta O Ta O O O O O O O O O Ta O O Ta Al O O O Ta Ta O", "tags": "01101100010001111011011010111101100111011111110010010011101000001100010021211111222212222112121221111122111221211121212122121212122221222111221111111111111111111111111111", "positions_angstrom": [[5.265, 9.789, 6.491], [7.594, 5.746, 9.575], [8.8, 6.599, 14.132], [4.364, 3.748, 6.896], [8.665, 5.181, 10.687], [1.122, 2.77, 19.532], [2.082, 4.79, 7.547], [4.171, 7.804, 8.505], [0.012, 1.104, 7.218], [2.78, 9.402, 12.102], [4.382, 6.175, 8.224], [0.307, 8.926, 6.227], [2.952, 1.602, 7.701], [10.24, 1.76, 19.491], [9.045, 9.156, 11.431], [8.729, 0.265, 11.431], [0.895, 6.67, 13.752], [5.263, 8.869, 7.869], [10.375, 3.252, 11.69], [4.055, 8.493, 15.929], [6.665, 4.502, 9.017], [3.699, 8.211, 11.544], [1.799, 2.928, 9.449], [0.81, 10.486, 6.33], [0.5, 2.148, 12.745], [8.231, 9.89, 6.464], [1.737, 6.048, 12.501], [6.493, 7.451, 11.88], [1.741, 2.676, 13.678], [3.662, 1.33, 12.403], [0.596, 0.721, 8.716], [1.037, 8.272, 17.727], [10.1, 1.392, 13.899], [3.448, 6.298, 5.855], [4.139, 8.991, 5.565], [7.748, 8.433, 12.097], [2.581, 0.386, 11.601], [7.588, 2.362, 10.322], [2.056, 1.378, 9.034], [2.943, 6.873, 11.88], [9.29, 8.442, 10.002], [9.841, 0.612, 16.494], [6.607, 6.758, 10.405], [0.976, 8.785, 16.193], [10.181, 4.568, 10.68], [6.24, 0.994, 12.091], [1.498, 8.148, 5.436], [10.365, 4.466, 9.023], [7.754, 1.526, 11.728], [6.758, 9.815, 5.805], [2.825, 8.132, 7.646], [6.248, 3.168, 9.87], [8.307, 6.558, 8.316], [2.994, 7.885, 6.038], [3.867, 8.249, 9.968], [2.941, 0.514, 10.045], [5.14, 2.142, 12.372], [8.932, 0.849, 6.855], [2.486, 4.865, 13.27], [9.318, 9.075, 5.537], [3.603, 5.219, 7.116], [0.397, 2.699, 7.108], [4.455, 2.186, 7.503], [5.073, 0.924, 6.666], [5.338, 3.309, 11.259], [0.736, 5.638, 11.281], [5.297, 2.321, 8.902], [10.45, 8.149, 7.645], [1.056, 3.74, 8.216], [5.188, 8.378, 12.088], [9.045, 8.014, 8.474], [8.076, 9.159, 7.896], [1.985, 5.248, 24.356], [2.283, 6.451, 20.339], [8.98, 5.248, 24.353], [6.958, 5.808, 20.484], [4.117, 0.847, 16.115], [3.835, 4.856, 20.185], [5.014, 6.601, 20.579], [7.201, 9.801, 19.494], [8.974, 2.438, 24.412], [1.979, -0.003, 24.362], [0.232, 1.289, 23.99], [0.235, 0.036, 22.407], [7.833, 9.989, 16.141], [8.987, 9.127, 22.893], [8.985, -0.001, 24.364], [0.231, 2.762, 22.604], [3.732, 6.538, 23.989], [4.123, 2.468, 19.562], [5.226, 9.605, 20.534], [5.482, 7.688, 24.416], [0.412, 5.629, 20.231], [5.478, -0.003, 24.349], [8.598, 7.138, 18.298], [7.24, 0.03, 22.406], [1.983, 3.875, 22.885], [9.092, 6.402, 20.214], [4.072, 5.52, 18.36], [6.304, -0.299, 17.464], [1.572, 4.527, 14.961], [5.242, 3.153, 17.245], [8.978, 3.873, 22.887], [7.218, 5.284, 22.407], [8.567, 2.936, 19.112], [3.691, 0.679, 20.423], [7.114, 7.671, 19.544], [5.475, 3.877, 22.889], [1.985, 2.44, 24.413], [6.914, 8.44, 15.186], [1.982, 7.69, 24.415], [2.278, 9.398, 20.713], [7.556, 1.273, 19.417], [8.515, 9.072, 17.876], [7.237, 8.008, 22.604], [8.749, 3.893, 20.841], [5.478, 5.246, 24.367], [8.993, 9.562, 20.644], [3.72, 0.028, 22.401], [5.44, 5.949, 15.953], [5.483, 9.119, 22.886], [5.475, 2.438, 24.413], [8.248, 3.121, 16.981], [3.734, 8.004, 22.596], [1.876, 3.914, 20.636], [3.727, 1.288, 23.983], [6.7, 4.442, 16.898], [3.73, 2.752, 22.588], [5.611, 4.181, 20.817], [7.232, 6.537, 23.991], [0.235, 8.008, 22.594], [0.237, 5.285, 22.402], [7.225, 2.758, 22.594], [0.292, -0.067, 20.259], [0.235, 6.541, 23.985], [1.984, 9.126, 22.887], [3.737, 5.281, 22.405], [3.711, 7.957, 19.872], [9.408, 9.162, 14.711], [2.085, 0.271, 14.546], [7.228, 1.291, 23.985], [8.988, 7.688, 24.416], [7.88, 6.251, 16.673], [7.364, 4.815, 18.778], [10.002, 7.741, 13.709], [4.952, 2.575, 13.917], [8.09, 2.575, 12.928], [3.302, 1.741, 14.575], [10.177, 3.846, 15.006], [0.302, -0.164, 15.204], [3.739, 0.228, 18.424], [2.869, 3.068, 15.861], [2.525, 7.819, 18.107], [7.597, 1.213, 15.217], [6.343, 6.373, 13.072], [1.827, 1.441, 20.446], [1.116, 0.979, 11.802], [7.305, 4.316, 14.906], [2.429, 5.92, 16.097], [3.755, 2.139, 17.652], [4.844, 8.146, 18.217], [0.635, 9.549, 18.603], [8.52, 2.841, 14.844], [4.627, 9.667, 17.152], [0.133, 6.98, 18.204], [0.103, 4.076, 18.998], [10.304, 8.751, 12.329], [3.92, 6.836, 16.816], [7.101, 6.634, 14.81], [1.976, 2.627, 18.138]]}, "run_times": ["melt and quench of 2 cells with the learned potential PET-MAD, 64 runs (170 atoms): 2,696 to 5,265 s each on 4 vCPUs (AMD EPYC, Intel Xeon).", "r²SCAN relaxation, 128 runs (170 atoms): 122 to 1,030 s each on 16 vCPUs (AMD EPYC, Intel Xeon).", "HSE06 single point, 4 runs (170 atoms): 577 to 1,175 s each on 16 vCPUs (Intel Xeon)."]}